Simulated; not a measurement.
{"formula": "VRhPd2", "space_group": "Pmmn", "property": "altermagnetism and spin splitting", "method": {"name": "r²SCAN", "program": "dft", "known_error": "Its classing of a given order agreed with a second analysis for all 137 antiferromagnets in our tests, so it is as sure as the calculated order and structure."}, "notes": ["The remaining notes are on the crystal's structure and ground state.", "r²SCAN can give a metal moments that are too large, or that the real one lacks, and can choose the wrong order."], "values": {"is_altermagnet": false, "largest_spin_moment_within_a_sphere_μB": 0.84}, "structure": {"origin_choice": 2, "cell": {"a": 4.312, "b": 5.403, "c": 4.827}, "sites": [["V", "2a", 0.25, 0.25, 0.1491], ["Rh", "2b", 0.25, 0.75, 0.149], ["Pd", "4e", 0.25, 0.5002, 0.6632]], "relaxed_in": "r²SCAN", "starting_structure": "a calculated one from the Alexandria database"}, "ground_state": {"method": "r²SCAN", "program": "dft", "energy_above_hull_meV_per_atom": 60, "magnetic_order": "antiferromagnetic"}, "notes_on_the_results": {"notes": ["In the calculated order, spins are parallel out to 4.31 Å, and opposed in all of the V–V pairs at 4.84 Å and in none at 5.40 Å. The real crystal's pattern can be another.", "It isn't an altermagnet, since a translation takes one spin's atoms to the other's, which makes the two spins' bands the same at every k-point. None of the orders that were searched is one."]}}